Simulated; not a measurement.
{"formula": "MgTi2Ir2CuGa2", "space_group": "P-4m2", "property": "relaxed structure and formation energy", "method": {"name": "r²SCAN", "program": "dft", "known_error": "On alloys and other crystals with few anions or none in our tests, it missed measured formation enthalpies by 0.05 eV per atom and volumes by 1.5% on average. Its competing phases and elements may have used any of our builds. Put on one zero, their energies agreed within 0.13 meV per atom in nine of ten, but about one magnetic run in fifty ended in another state."}, "notes": ["A learned potential took the relaxation's first steps, and DFT finished it. No distortion of lower symmetry was looked for, except any that an order of spins or orbitals brings, so the crystal may be unstable against one.", "The values with spin–orbit coupling rest on a further run, with no atom moved. All the others leave it out.", "The hull is built from a list of measured and predicted phases of these elements, in the same method. Most of those were relaxed by a learned potential and then loosely by DFT, which in a few left the potential's cell as it was.", "In our tests the cohesive energies of 22 transition metals missed by 0.4 eV per atom on average, and a compound carries its elements' errors in proportion.", "The states at the Fermi level are averaged over about 0.1 eV.", "A label such as Ir1 counts that element's sites, in the structure's order.", "Our list of phases has no other structure of this formula, so none was compared."], "structure": {"cell": {"a": 4.328, "c": 6.177}, "sites": [["Mg", "1a", 0, 0, 0], ["Ti", "2g", 0, 0.5, 0.2599], ["Ir", "1b", 0.5, 0.5, 0], ["Ir", "1d", 0, 0, 0.5], ["Cu", "1c", 0.5, 0.5, 0.5], ["Ga", "2g", 0, 0.5, 0.7423]], "relaxed_in": "r²SCAN", "before_relaxation": {"source": "a calculated one from the Open Quantum Materials Database", "space_group": "P-4m2", "cell": {"a": 4.368, "c": 6.176}, "sites": [["Mg", "1a", 0, 0, 0], ["Ti", "2g", 0, 0.5, 0.2599], ["Ir", "1b", 0.5, 0.5, 0], ["Ir", "1d", 0, 0, 0.5], ["Cu", "1c", 0.5, 0.5, 0.5], ["Ga", "2g", 0, 0.5, 0.743]]}}, "values": {"formation_energy_eV_per_atom": -0.583, "energy_above_hull_meV_per_atom": 98, "cohesive_energy_eV_per_atom": 4.95, "band_gap_eV": 0.0, "states_at_fermi_level_per_eV_per_atom": 0.56, "unenhanced_sommerfeld_coefficient_mJ_per_K2_per_mol_of_atoms": 1.32, "density_g_per_cm3": 10.15, "volume_Å3_per_atom": 14.46, "magnetic_order": "none", "formation_energy_with_spin_orbit_eV_per_atom": -0.577, "band_gap_with_spin_orbit_eV": 0.0, "states_at_fermi_level_with_spin_orbit_per_eV_per_atom": 0.57, "dimensions_of_bonding": 3, "is_polar": false, "nearest_neighbours_Å": {"Ti–Cu": 2.62, "Ti–Ir": 2.62, "Ir–Ga": 2.63, "Mg–Ga": 2.69}, "neighbours": {"Mg": "4 Ga at 2.69 Å, 4 Ti at 2.69 Å and 6 Ir (4 at 3.06 and 2 at 3.09 Å)", "Ti": "4 Ir (2 at 2.62 and 2 at 2.69 Å), 2 Cu at 2.62 Å, 2 Mg at 2.69 Å and 5 Ga (1 at 2.98 and 4 at 3.06 Å)", "Ir1": "4 Ga at 2.69 Å, 4 Ti at 2.69 Å, 4 Mg at 3.06 Å and 2 Cu at 3.09 Å", "Ir2": "4 Ti at 2.62 Å, 4 Ga at 2.63 Å, 4 Cu at 3.06 Å and 2 Mg at 3.09 Å", "Cu": "4 Ti at 2.62 Å, 4 Ga at 2.63 Å and 6 Ir (4 at 3.06 and 2 at 3.09 Å)", "Ga": "4 Ir (2 at 2.63 and 2 at 2.69 Å), 2 Cu at 2.63 Å, 2 Mg at 2.69 Å and 5 Ti (1 at 2.98 and 4 at 3.06 Å)"}, "lowest_mixture_of_other_formulas": [{"formula": "TiIrGa", "space_group": "P-62m", "share_of_atoms": 0.625, "formation_energy_eV_per_atom": -0.865, "structure_is_from": "Alexandria"}, {"formula": "Mg2Cu3Ga", "space_group": "P6_3/mmc", "share_of_atoms": 0.25, "formation_energy_eV_per_atom": -0.238, "structure_is_from": "Alexandria"}, {"formula": "Mg3TiIr2", "space_group": "Fd-3m", "share_of_atoms": 0.083, "formation_energy_eV_per_atom": -0.586, "structure_is_by_analogy": true}, {"formula": "Ti2Ir", "space_group": "I4/mmm", "share_of_atoms": 0.042, "formation_energy_eV_per_atom": -0.781, "structure_is_by_analogy": true}], "energy_above_that_mixture_meV_per_atom": 98}, "notes_on_the_results": {"notes": ["The formation energy is relative to hcp Mg, ω-Ti (lower in r²SCAN than its usual form), fcc Ir, fcc Cu and α-Ga.", "No lower state came from starting with parallel or opposed spins."]}, "run_times": {"relaxation_and_ground_state": ["The learned potential PET-MAD, first guess at the structure, which DFT may not use (8 atoms): 13 s on 4 vCPUs (AMD EPYC).", "r²SCAN single point, 11 runs: from 14 s (8 atoms, 72 k-points, spin-polarised) to 98 s (16 atoms, 128 k-points, spin-polarised, light settings) on 4 vCPUs (Intel Xeon), summing to 8.4 min.", "r²SCAN relaxation (8 atoms, 288 k-points, 6 steps): 38 s on 4 vCPUs (Intel Xeon).", "r²SCAN single point with band energies (8 atoms, 392 k-points, bands at 186 k-points): 40 s on 4 vCPUs (Intel Xeon).", "r²SCAN single point with density of states (8 atoms, 245 k-points, 1,960-point k-mesh for the density of states): 29 s on 4 vCPUs (Intel Xeon).", "r²SCAN+SOC single point with density of states (8 atoms, 245 k-points, 1,960-point k-mesh for the density of states): 13 s on 16 vCPUs (AMD EPYC).", "Together these used 45 vCPU-minutes."]}}